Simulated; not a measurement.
{"formula": "ScAl7N8", "space_group": "Cm", "property": "effective masses", "method": {"name": "r²SCAN without spin–orbit coupling or phonons, as the bare bands' conductivity masses, averaged over each edge's carriers at 300 K", "program": "The DFT code and BoltzTraP2 26.3.1", "known_error": "We have no test on bands as narrow as its holes', whose masses depend strongly on the functional, and whose real carriers often hop as small polarons, while in our tests the electrons' masses of 12 semiconductors were 8% off HSE06's."}, "notes": ["A carrier's mass is the harmonic mean over directions.", "The distance to the next band is the least at one k-point, among the states within 0.1 eV of the edge.", "The calculated cell is nearly 4 copies of a smaller one. That folds the bands, so the next band can be the same one, brought from another wavevector.", "The remaining notes are on the crystal's structure and ground state.", "The gap in r²SCAN is typically 20 to 30% too narrow, by our tests."], "structure": {"cell": {"a": 10.037, "b": 6.321, "c": 7.426, "beta": 132.42}, "sites": [["Sc", "2a", 0, 0, 0], ["Al", "2a", 0.0914, 0, 0.6677], ["Al", "2a", 0.5068, 0, 0.0055], ["Al", "2a", 0.5827, 0, 0.6645], ["Al", "4b", 0.2544, 0.253, 0.5017], ["Al", "4b", 0.3413, 0.2476, 0.1728], ["N", "2a", 0.2063, 0, 1.0004], ["N", "2a", 0.2828, 0, 0.6683], ["N", "2a", 0.7004, 0, 0.0034], ["N", "2a", 0.762, 0, 0.6476], ["N", "4b", 0.0329, 0.2643, 0.1804], ["N", "4b", 0.4455, 0.2523, 0.5033]], "relaxed_in": "r²SCAN", "starting_structure": "an ordered model of a disordered alloy, made by putting other elements into a structure from the Materials Project or the Crystallography Open Database and relaxing it with the learned potential PET-OMat"}, "values": {"electron_mass_mₑ": 0.32, "electron_masses_by_direction_mₑ": {"along b": 0.32, "normal to the ab plane": 0.32, "along a": 0.33}, "electron_density_of_states_mass_mₑ": 0.31, "effective_density_of_conduction_states_at_300_K_per_cm3": 4.4e+18, "distance_to_the_next_conduction_band_eV": 0.48, "hole_mass_mₑ": 3.2, "hole_masses_by_direction_mₑ": {"at 10° from a": 1.7, "at 10° from the normal to the ab plane": 5.2, "along b": 6.7}, "hole_density_of_states_mass_mₑ": 8.4, "effective_density_of_valence_states_at_300_K_per_cm3": 6.1e+20, "distance_to_the_next_valence_band_eV": 0.03}, "ground_state": {"method": "r²SCAN", "program": "dft", "energy_above_hull_meV_per_atom": 84, "magnetic_order": "none"}, "run_times": {"this_property": ["r²SCAN single point with band energies, 5 runs (16 atoms, 63 k-points): from 7 s (bands at 95 k-points) to 15 s (bands at 320 k-points) on 16 vCPUs (AMD EPYC), summing to 55 s.", "r²SCAN single point with band energies (16 atoms, 63 k-points, bands at 1 k-point): 9 s on 4 vCPUs (AMD EPYC).", "BoltzTraP2, band interpolation and Boltzmann transport (16 atoms, 6 bands, 624 irreducible k-points): 12 s on 4 vCPUs (Intel Xeon).", "Together these used 16 vCPU-minutes."]}}